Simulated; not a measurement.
{"formula": "Au3Sb2", "space_group": "C2/c", "property": "Mössbauer parameters", "of": {"nucleus": "197Au"}, "method": {"name": "r²SCAN", "program": "dft", "known_error": "Those of linear gold(I) were 11 to 38% too small, and those of square-planar gold(III) up to 1.9 mm/s off, most of all where the measured one is near zero."}, "notes": ["Spin–orbit coupling is left out, which can move the gradients at and beside Au and Sb. In our tests it moved some heavy elements' by next to nothing, and Bi's in Bi₂Se₃ by over half.", "The line was fitted to shifts from −1.47 to +2.45 mm/s, so one outside that range may be further off."], "values": {"sites": {"Au1": {"isomer_shift_mm_per_s": null, "quadrupole_splitting_mm_per_s": 2.26, "Vzz_1e21_V_per_m2": 21.3, "asymmetry": 0.12, "Vzz_axis": "at 85° to its shortest bond (to Sb)"}, "Au2": {"isomer_shift_mm_per_s": null, "quadrupole_splitting_mm_per_s": 1.64, "Vzz_1e21_V_per_m2": 15.0, "asymmetry": 0.44, "Vzz_axis": "at 60° to its shortest bond (to Sb)"}}}, "structure": {"cell": {"a": 12.074, "b": 6.629, "c": 8.021, "beta": 131.62}, "sites": [["Au", "4e", 0, 0.0577, 0.25], ["Au", "8f", 0.1282, 0.299, 0.7739], ["Sb", "8f", 0.1286, 0.3094, 0.1612]], "relaxed_in": "r²SCAN", "starting_structure": "a calculated one from the Alexandria database"}, "ground_state": {"method": "r²SCAN", "program": "dft", "energy_above_hull_meV_per_atom": 46, "magnetic_order": "none"}, "notes_on_the_results": {"notes": ["The parameters are for atoms at rest. Velocities are for the γ ray of 77.3 keV. The splitting has the sign of eQVzz, for the ground level's tabulated quadrupole moment Q of +547 mb (Stone, IAEA, INDC(NDS)-0833, 2021). A site's number counts its element's sites in the structure's order.", "At Au1 the isomer shift comes out as +2.50 mm/s.", "At Au2 the isomer shift comes out as +2.15 mm/s.", "By Löwdin's projections in the DFT code, Au1's d orbitals hold 9.71 electrons, and dxy + dx²−y² − (dxz + dyz)/2 − dz² is −0.13, with z along the axis of Vzz; Au2's d orbitals hold 9.64 electrons, and dxy + dx²−y² − (dxz + dyz)/2 − dz² is −0.07, with z along the axis of Vzz. These counts move charge from anions to cations, so they compare only between sites with like neighbours, and to about 0.03 electron. A positive imbalance makes Vzz more positive, but uneven p orbitals, which aren't counted, often outweigh it.", "The isomer shift is against a source in Pt, from the density at the nucleus by a straight line that is fitted to the measured shifts of 12 sites. It misses those by nearly a fifth of their range, so the shift isn't given as a value."]}, "run_times": {"this_property": ["r²SCAN single point with electric field gradients (10 atoms, 1,764 k-points): 86 s on 16 vCPUs (Intel Xeon).", "r²SCAN single point with electric field gradients on a coarser k-mesh as a check (10 atoms, 768 k-points): 43 s on 16 vCPUs (Intel Xeon).", "r²SCAN single point (10 atoms, 360 k-points): 22 s on 16 vCPUs (Intel Xeon).", "Together these used 40 vCPU-minutes."]}}